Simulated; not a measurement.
{"formula": "CeAuPb", "space_group": "P6_3/mmc", "property": "magnetic moments under pressure", "method": {"name": "r²SCAN, from cells of slightly less and more volume with the shape and atoms relaxed, at 0 K", "program": "dft", "known_error": "In our tests of r²SCAN on three strongly magnetic metals, the net moment's fall with pressure was within 12% of the measured one in two of them, but three times too small in YFe₂, and in 29 crystals whose d ln m/d ln V was 1 or more, another meta-GGA found no magnetic order in half, and typically differed by a factor of two in the rest."}, "notes": ["The values leave out spin–orbit coupling.", "The remaining notes are on the crystal's structure and ground state.", "A real form can lie above another if it is made at high pressure or temperature. DFT can also misrank two forms, as r²SCAN puts rutile above anatase, and hcp Co above bcc.", "r²SCAN leaves the 4f electron of trivalent Ce at the Fermi level, which can make an insulator a metal. A partly filled 4f shell has several states in r²SCAN, and a calculation can end in one that is up to 0.1 eV per atom above the lowest.", "r²SCAN can give a metal moments that are too large, or that the real one lacks, and can choose the wrong order."], "caution": "Some of these results are doubtful; see the notes after them.", "values": {"log_moment_slope_with_log_volume": -0.46, "hydrostatic_bulk_modulus_GPa": 55.0}, "structure": {"cell": {"a": 4.843, "c": 7.887}, "sites": [["Ce", "2a", 0, 0, 0], ["Au", "2c", "1/3", "2/3", 0.25], ["Pb", "2d", "1/3", "2/3", 0.75]], "relaxed_in": "r²SCAN", "starting_structure": "a calculated one from the Materials Project"}, "ground_state": {"method": "r²SCAN", "program": "dft", "energy_above_hull_meV_per_atom": 109, "magnetic_order": "antiferromagnetic", "kind_of_order_is_decided_in_this_method": false}, "notes_on_the_results": {"notes": ["With 2% less and more volume (steps of 0.02 in ln V), and the shape and atoms relaxed, in the same magnetic order, the pressure changes by +1.14 and −1.06 GPa, which is a bulk modulus of 55.0 GPa. Each 1% of volume changes a by 0.11% and c by 0.79%.", "The integral of the spin density's size, which is 0.45 μB per atom, changes by +0.90% when squeezed and by −0.94% when stretched, so d ln m/d ln V is −0.46.", "A small strain leads to a lower energy, so the structure may be unstable, and these results are for it with its symmetry kept.", "The remaining notes are on the crystal's structure and ground state.", "The crystal lies 109 meV per atom above another structure of this formula, one built by analogy with a form of GdAuPb, in space group F-43m.", "The magnetic order is undecided, since the states that were compared may fill their orbitals differently."]}, "run_times": {"this_property": ["r²SCAN relaxation in a fixed cell, 9 runs (12 atoms, 300 k-points, spin-polarised): from 93 s to 10 min (both of those: 3 steps) on 16 vCPUs, summing to 55 min.", "r²SCAN relaxation in a fixed cell, with its SCF unconverged (12 atoms, 300 k-points, spin-polarised): 3.7 min on 16 vCPUs (Intel Xeon).", "Together these used 16 vCPU-hours."]}}